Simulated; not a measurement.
{"formula": "CaAg2SnS4", "space_group": "I222", "property": "refractive index and optical absorption", "method": {"name": "r²SCAN by independent particles, moved to HSE06's gap, without excitons, local fields, phonons or spin–orbit coupling", "program": "dft", "known_error": "In our tests on 54 crystals with direct gaps over 1.2 eV, it missed the refractive index measured below the gap by 3% on average, while Abbe numbers were about a quarter too high, and absorption near the edge was often only half the measured."}, "notes": ["The onsets share the error of HSE06's gap. In our tests on 80 compounds of Cu or Ag, HSE06 missed the measured gap by 0.35 eV on average, and was usually too narrow.", "Coordinates of k are in the reciprocal axes of the conventional cell.", "The remaining notes are on the crystal's structure and ground state.", "r²SCAN puts Cu's and Ag's filled d levels too high, so such a compound's gap is typically 0.6 to 1.1 eV too narrow, and can close."], "caution": "Some of these results are doubtful; see the notes after them.", "structure": {"cell": {"a": 6.885, "b": 7.233, "c": 7.618}, "sites": [["Ag", "4g", 0, 0.2949, 0], ["Ca", "2b", 0.5, 0, 0], ["Sn", "2c", 0, 0, 0.5], ["S", "8k", 0.2, 0.203, 0.6734]], "relaxed_in": "r²SCAN", "starting_structure": "a calculated one from the Alexandria database"}, "values": {"refractive_index_at_long_wavelengths": 2.44, "electronic_permittivity": 5.96, "refractive_index_at_589_nm": 2.63, "refractive_index_at_589_nm_by_polarisation": {"along a": 2.68, "along b": 2.5, "along c": 2.7}, "birefringence_at_long_wavelengths": 0.148, "birefringence_at_589_nm": 0.196, "abbe_number": null, "onset_of_direct_absorption_at_1_per_μm_eV": 2.56, "onset_above_band_gap_eV": 1.3, "onset_of_direct_absorption_at_10_per_μm_eV": 3.27, "direct_absorption_at_589_nm_per_μm": 0.057, "efficiency_of_an_ideal_solar_cell_0.5_μm_thick_by_direct_absorption_percent": 5.5}, "ground_state": {"method": "r²SCAN", "program": "dft", "energy_above_hull_meV_per_atom": 53, "magnetic_order": "none"}, "notes_on_the_results": {"notes": ["Every transition is moved up by 0.69 eV, which makes the least direct gap 2.06 eV, as in HSE06. The band gap in HSE06 is 1.26 eV, and without phonons nothing is absorbed between the two.", "The transition across r²SCAN's least direct gap, at the zone-boundary point k = (0, 0, 1), is weak: its Kane energy 2|p|²/m is 0.06 eV, as a mean over polarisations (0.00 along a, 0.17 along b and 0.00 along c). The first transition at that point whose mean Kane energy is 1 eV or more lies 1.34 eV higher.", "Direct absorption that is under 1 per μm, but can still matter in a thick piece, begins at the least direct gap of 2.06 eV.", "Some polarisation reaches 1 per μm at 2.54 eV, and at 2.63 eV all of them do, a spread of 0.09 eV. By axis, it is first reached at 2.61 eV along a, 2.63 eV along b and 2.54 eV along c.", "Up to 9 eV, the mean ε₂, smoothed by 0.1 eV, has peaks of 6.5 at 4.4 eV, 7.3 at 5.2 eV and 8.1 at 6.0 eV.", "Light of 589 nm lies above the direct gap, so the index there is the real part of a complex one, which we haven't tested and which can change fast with the wavelength. The mean index rises by 0.2331 from 656 to 486 nm, for an Abbe number of 7.0, which doesn't count, since the crystal absorbs at or near those wavelengths.", "Sunlight (AM1.5G) offers 37.2 mA/cm² above the band gap of 1.26 eV, of which a film 500 nm thick on a mirror, with no reflection at its front, absorbs 6.6 by direct transitions. With only the radiative loss of a perfect absorber with that gap, a film's efficiency would be 5.5%. With so indirect a gap a real film also absorbs with a phonon's help, as silicon does, and could be far more efficient."]}, "run_times": {"this_property": ["HSE06 single point (8 atoms, 96 k-points): 17 s on 16 vCPUs (Intel Xeon).", "r²SCAN single point with independent-particle optics (8 atoms, 192 k-points, 48-point k-mesh for the optics, 84 bands, k·p interpolation between the k-points): 35 s on 4 vCPUs (AMD EPYC).", "r²SCAN single point with independent-particle optics (8 atoms, 192 k-points, 1 k-point for the optics, 18 empty bands): 19 s on 4 vCPUs (AMD EPYC).", "Together these used 8.1 vCPU-minutes."]}}